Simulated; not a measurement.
{"defect": "Ti in place of Al", "place": "0.4 Å into the amorphous In₃GaZn₂O₈ from interface 1, amorphous In₃GaZn₂O₈ under amorphous Al₂O₃", "stack": "amorphous Al₂O₃ on amorphous In₃GaZn₂O₈", "series": ["an impurity on one Al site of amorphous Al₂O₃ (at atom Al179) in a stack of amorphous Al₂O₃ on amorphous In₃GaZn₂O₈, by its element"], "model": "The clean cell has 270 atoms and is 11.0 × 11.0 Å in the plane. It repeats 15 Å of amorphous In₃GaZn₂O₈ and 12 Å of amorphous Al₂O₃, with no vacuum. The periodic stack has 15 Å of amorphous In₃GaZn₂O₈ and 12 Å of amorphous Al₂O₃, with two abrupt interfaces and no hydrogen. Both glasses were melted and quenched together, with walls to keep their cations from mixing, on the learned potential NEP89, and then annealed on the learned potential PET-MAD, while a restraint kept the layers from polarising along the normal. This one was chosen from 8 that r²SCAN relaxed, by their energies, gaps, built-in fields and odd coordinations. It was quenched as InGaZnO₄, and In then replaced half of the Ga, evenly in depth and on the sites with more neighbours. r²SCAN aged it by keeping whichever of 882 local disturbances lowered it, and relaxed its atoms and its period at a fixed area. The glass rearranged on that replacement, with atoms moving by up to 2.1 Å, so a site may have other neighbours than in the InGaZnO₄ stack. It is one model of many possible local structures.", "method": "Plane-wave PAW DFT in our DFT code, with waves that fade out about a cutoff of 510 eV and end at 561, the one k-point (¼, ¼, ¼) and 0.01 eV of Gaussian smearing. The meta-GGA r²SCAN and the screened hybrid HSE06 each relaxed all the atoms, at a fixed lattice. The learned potential PET-MAD, which knows no charge, relaxed 40 starts near this site and proposed 9 forms. Rough neutral single points, and then the relaxed states' orbitals, suggested which charges could be stable with the Fermi level between about -0.1 and 3.9 eV on HSE06's scale below. No charge past ±4 was tried, nor past ±2 in a cell that differs from the clean one only by an O atom or an added H. r²SCAN relaxed the likeliest forms, and some that were built by rule, with the charge +1 or 0. In each charge that it held, it also relaxed any new form among the lowest two that another learned potential found from those forms and 32 or more distortions. That search had two rounds, whose starts and forms are counted together, repeats included. The second had more and other distortions, and handed up to twice as many forms to r²SCAN. HSE06 relaxed the lowest of them and further starts, with the charge +1 or 0. Each charge's lowest state was then solved again, in every functional, with a free spin and a search for lower electronic states. A charge counts only if it stays at the defect. Its periodic images are removed by this study's own solution of Komsa and Pasquarello's model, with a Gaussian charge and a fitted dipole between layers of calculated permittivity, lined up at the far atoms. As a check, HSE06 relaxed each state again in a cell of twice the area, without that search. A layer's band edges are calculated apart, in the same functional on a k-mesh, and lined up by the potential at its inner atoms. They are the bulk material's, and lack a thin layer's confinement, though a monolayer's are those of the lone sheet. A crystal's have r²SCAN's shift from spin–orbit coupling, which nothing else has, and a glass's lie in the tails of its bands. No energy has vibrations or temperature.", "known_errors": "Against 10 measured levels of dangling bonds at Si and SiC under SiO₂, HSE06 was 0.58 eV off on average (28% of the gap). That failed our check, as it did no better between like cases than predicting no change. On Si its +1/0 levels were on average 0.31 eV too low (28%), and its 0/−1 levels 0.13 eV too high (12%). On SiC those of a C adatom over a second-layer C, which may not be the measured centre, were 2.01 eV too high (62%). Against 46 measured levels of main-group defects in bulk crystals, placed in the middle of such stacks' channels, HSE06 gave a value for 43, and was 0.13 eV off on average (7% of the gap). That missed our marks, but beat predicting no change between like cases. Against 24 measured levels of transition metals placed likewise, HSE06 was 0.18 eV off on average (13% of the gap). That passed our check. Against 9 measured levels in insulators, which are less surely assigned, HSE06 gave a value for 7, and was 0.54 eV off on average (8% of the insulator's calculated gap), mostly too low. That missed our marks, but beat predicting no change between like cases. Against 36 measured valence offsets at insulators, HSE06 was 0.73 eV off on average (36% of their size), mostly too low. That missed our marks, but beat predicting no change between like cases. HSE06's isotropic hyperfine couplings were a median of 22% from 9 measured ones. That missed our marks, but beat predicting no change between like cases. A 4×4 k-mesh moved r²SCAN's formation energies of seven defects by up to 0.03 eV (about 1%) in a stack on Si that is 12 Å wide, and a Si vacancy's by 0.18 eV (about 5%) in one of 11 Å. The search for forms had one round unless the method says two, and it can miss a lower one, above all in a glass. After one round, a harder search put some charge over 0.1 eV lower in r²SCAN in 18 of 70 random defects, by 0.55 eV on average (19% of those formation energies) and up to 1.3. After two, a third round did so in 8 of 50 others, by 0.47 eV on average (23% of those formation energies) and up to 1.0. A state with fewer than two unpaired electrons had our DFT code's light search for lower electronic states, and its standard one lowered none of 180 such states. In 139 defects, VASP's r²SCAN levels on the same structures differed by 0.02 eV on average (0.8% of the first layer's HSE06 gap).", "notes": ["None of the other charges that were tried gave HSE06 a deep level in that range. This cell can't show a shallow level.", "In HSE06 the valence band of amorphous Al₂O₃ reaches into the gap of amorphous In₃GaZn₂O₈, to 0.17 eV, so a level or a Fermi level under that lies in that band."], "conventions": "Edges, levels and orbitals count from each functional's own valence edge of amorphous In₃GaZn₂O₈, where that layer comes nearest to the defect. A formation energy has the Fermi level there, and exchanges atoms with hcp Ti and fcc Al. A solid element has its r²SCAN structure, a dense k-mesh, and no spin unless it's Cr, Mn, Fe, Co or Ni. A hybrid's energy for a metal is a doubtful zero, as the program often warned there of an unstable state, and its search lowered Co and Ni by 0.1 to 0.3 eV an atom. Atoms keep their numbers in the clean stack. The near atoms' places count from the defect's centre, with z across the layers. Each is at its periodic image nearest that, so a bond may cross the cell's edge. An IAO charge is an atom's charge in our DFT code's intrinsic atomic orbitals.", "the_site_in_the_clean_stack_in_HSE06": {"atoms": [{"atom": "Al179", "bonds_angstrom": ["O 1.762", "O 1.816", "O 1.844", "O 1.869", "O 2.092"], "iao_charge": 1.27}]}, "band_edges_eV": {"HSE06": {"amorphous In₃GaZn₂O₈": {"valence": 0.0, "conduction": 2.26}, "amorphous Al₂O₃": {"valence": 0.17, "conduction": 5.61}}, "HISS": {"amorphous In₃GaZn₂O₈": {"valence": 0.0, "conduction": 3.19}, "amorphous Al₂O₃": {"valence": 0.08, "conduction": 6.59}}, "TASK": {"amorphous In₃GaZn₂O₈": {"valence": 0.0, "conduction": 2.07}, "amorphous Al₂O₃": {"valence": 0.05, "conduction": 6.17}}, "r²SCAN": {"amorphous In₃GaZn₂O₈": {"valence": 0.0, "conduction": 1.18}, "amorphous Al₂O₃": {"valence": 0.16, "conduction": 4.53}}}, "lowest held charges as the Fermi level rises through the gap of amorphous In₃GaZn₂O₈": {"HSE06": ["+1"], "HISS": ["+1"], "TASK": ["+1"], "r²SCAN": ["+1"]}, "charge_states": [{"charge": "+1", "formation_energy_eV": {"HSE06": -3.5, "HISS": -4.05, "r²SCAN": -2.47}, "in_HSE06": {"net_spin_moment_mu_B": 0, "atoms": [{"atom": "Ti271", "bonds_angstrom": {"O112": 1.732, "O216": 1.871, "O106": 1.888, "O62": 1.955, "O134": 2.166}, "iao_charge": 1.54}, {"atom": "In31", "bonds_angstrom": {"O130": 1.978, "O70": 2.036, "O117": 2.187, "O218": 2.262, "O206": 2.371}, "iao_charge": 1.24, "iao_charge_in_the_clean_stack": 1.25}, {"atom": "O112", "bonds_angstrom": {"Ti271": 1.732, "Zn59": 1.98}, "bond_angles_degrees": [118.3], "iao_charge": -0.84, "iao_charge_in_the_clean_stack": -1.02}, {"atom": "Zn44", "bonds_angstrom": {"O193": 1.89, "O138": 1.904, "O74": 2.098, "O104": 2.181}, "bond_angles_degrees": [87.2, 89.1, 94.7, 103.7, 108.3, 155.0], "iao_charge": 1.51, "iao_charge_in_the_clean_stack": 1.52}, {"atom": "O264", "bonds_angstrom": {"Al178": 1.763, "In14": 2.111, "Ga11": 2.136}, "bond_angles_degrees": [87.5, 109.0, 162.6], "iao_charge": -0.92, "iao_charge_in_the_clean_stack": -1.0}], "new_bonds_angstrom": {"Ga11–O264": 2.14, "In31–O218": 2.26, "Zn44–O104": 2.18, "O62–Ti271": 1.96, "O106–Ti271": 1.89, "O112–Ti271": 1.73, "O134–Ti271": 2.17, "O216–Ti271": 1.87}, "broken_bonds_angstrom": {"In31–O112": 2.75, "Zn44–O264": 2.55}, "largest_move_of_a_host_atom_angstrom": {"within 5 Å": 0.47, "beyond": 0.44}, "localised_orbitals": [{"eV": 4.7, "spin": "both", "filling": 0.0, "share_on_the_near_atoms": 0.48, "largest_shares": {"Ti271": 0.36}}], "included_correction_for_periodic_images_eV": 0.03, "near_atoms_angstrom": {"Ti271": [0.0, 0.0, 0.0], "O112": [0.37, 0.5, -1.62], "O216": [-1.81, -0.48, 0.01], "O106": [0.31, -1.85, 0.17], "O62": [-0.21, 1.56, 1.16], "O134": [1.97, 0.35, 0.83], "Ga11": [-1.47, -2.45, 0.04], "Al182": [1.49, 1.85, 1.73], "Zn59": [0.3, 2.43, -2.04], "Al192": [-1.71, 1.75, 2.22], "O215": [-1.71, 0.07, 3.02], "Al149": [3.48, 0.09, -0.04], "In31": [2.08, -1.46, -2.5], "Zn47": [-3.63, 0.2, 0.21], "In25": [1.77, -3.1, 1.04], "O130": [3.28, -0.07, -1.77], "O210": [1.44, 1.05, 3.31], "O117": [2.67, -2.8, -0.88], "O193": [-2.07, -3.01, -1.59], "O70": [0.55, -2.49, -3.37], "In14": [-0.36, 4.52, 0.41], "O264": [-1.03, -4.49, 0.52], "O138": [-1.28, 4.37, -1.42], "Al178": [-1.24, -4.04, 2.22], "O206": [2.03, -0.32, -4.58], "Zn44": [-1.88, -4.87, -1.85], "O218": [3.36, -2.78, -3.82], "O104": [-1.45, -5.05, -3.98], "O74": [-3.78, 5.33, -2.28]}}, "change of HSE06's formation energy in a cell of twice the area, eV": 0.04, "higher_forms_without_the_electronic_search": {"r²SCAN": [{"eV_higher": 0.67, "net_spin_moment_mu_B": 0, "new_bonds_angstrom": {"In31–O218": 2.37, "O62–Ti271": 1.83, "O82–Al182": 1.85, "O106–Ti271": 1.95, "O112–Ti271": 1.78, "O134–Ti271": 2.06, "O216–Ti271": 2.0}, "broken_bonds_angstrom": {"O62–Al182": 3.22, "O82–Al171": 2.81, "O82–Al176": 2.69, "Al176–O228": 2.55}}]}}], "to_add_to_HSE06's_formation_energies_eV": {"with Al from amorphous Al₂O₃ that is in equilibrium with the element O": -7.49}, "charges_tried_and_not_held": {"HSE06": {"0": "an electron lay in the stack's own empty states, wholly or in part"}, "r²SCAN": {"0": "an electron lay in the stack's own empty states, wholly or in part"}}, "agreement_of_the_functionals": {"formation_energies_of_one_sign": "1 of 1"}, "run_times": ["r²SCAN relaxation in our DFT code (270 atoms): 64 s on 16 vCPUs (AMD EPYC).", "search of the defect's forms with the learned potential PET-MAD, 2 runs (270 atoms): 191 to 220 s each on 16 vCPUs (AMD EPYC, Intel Xeon).", "r²SCAN single point with a search for lower states in our DFT code (270 atoms): 129 s on 16 vCPUs (AMD EPYC).", "r²SCAN rough single points on the proposed forms in our DFT code, 3 runs (270 atoms): 40 to 155 s each on 16 vCPUs (AMD EPYC 9755).", "r²SCAN relaxation in our DFT code, 7 runs (270 atoms): 13 to 27 s each on one H100.", "relaxations with a learned potential, and not DFT, 2 runs (270 atoms): 12 to 15 s each on one shared H100.", "r²SCAN single point with a search for lower states in our DFT code (270 atoms): 23 s on one H100.", "HSE06 relaxation in our DFT code, 2 runs (270 to 540 atoms): 25 to 32 s each on one H200.", "HSE06 single point with a search for lower states in our DFT code (270 atoms): 598 s on 32 vCPUs (AMD EPYC).", "HSE06 relaxation in our DFT code, 3 runs (270 to 540 atoms): 21 to 55 s each on one H100.", "HSE06 single point with a search for lower states in our DFT code (270 atoms): 39 s on one H100.", "HISS single point with a search for lower states in our DFT code (270 atoms): 59 s on one H100.", "HISS single point with a search for lower states in our DFT code (270 atoms): 909 s on 32 vCPUs (Intel Xeon).", "TASK single point with a search for lower states in our DFT code (270 atoms): 17 s on one H100.", "TASK single point with a search for lower states in our DFT code (270 atoms): 136 s on 16 vCPUs (AMD EPYC)."]}